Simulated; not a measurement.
{"formula": "CaEu2IrO6", "space_group": "P2_1/c", "property": "orbital make-up of the electronic states", "method": {"name": "r²SCAN, with Löwdin's projections of the states", "program": "our DFT code", "known_error": "In our tests on 61 crystals, our DFT code and VASP agreed within 0.05 eV on a centre and 1 point on a share nine times in ten, but another choice of orbitals often changes a share by 10 to 60% of itself, and typically moves a centre by 0.1 eV, or by 0.3 for an early metal's d and 0.7 for a metal's p."}, "notes": ["Our DFT code projects the states on free atoms' orbitals, made orthogonal by Löwdin's method, and our own script averages over energy, so counts and shares are approximate.", "A shell's centre is the mean energy of the middle 80% of its filled states, over all its element's atoms, and its marks are the means around their 10% and 90% points. Its count includes its share of the bonds, so a formally empty shell has one too.", "What a shell has below the lowest energy that is counted, as in the 2s bands of N, O and F, is left out, so its count can be short.", "Energies are from the Fermi level, and states are counted down to −12 eV. A shell may have gaps between its marks, so its centre is a mean and needn't be a level. Weight in a distant band can pull a mark far out, and the centre too.", "Densities of states are of both spins, and are converged to about 5%, except beside narrow peaks and in dips. Those at the Fermi level are averaged over about 0.1 eV, so beside a steep edge they take in its tail.", "The rest of the states lies in shells that aren't named, such as most elements' outer s, or in no orbital, as between the atoms. Most metals' empty p shells aren't projected on, so their neighbours' counts and shares take in part of that weight.", "The empty d shell of Ca is projected on for the shares, and not for the counts.", "The d shells of Ca and Eu are wide enough to take in part of the neighbours' states, so their weight in the filled states and at the Fermi level can be too high.", "These states are calculated without spin–orbit coupling, which would split Eu 4f and Ir 5d.", "The remaining notes are on the crystal's structure and ground state.", "r²SCAN can make the volume of a compound of divalent Eu 5% too small. It also binds trivalent Eu too weakly, by about 0.6 eV for each Eu atom beyond its usual error, in our test against measurement.", "The magnetic orders were compared without spin–orbit coupling, which is strong on Ir, and can change which is lowest.", "r²SCAN can give a metal moments that are too large, or that the real one lacks, and can choose the wrong order."], "caution": "The crystal's structure or ground state is in some doubt; see the notes after the results.", "structure": {"cell": {"a": 5.585, "b": 5.862, "c": 9.744, "beta": 124.24}, "sites": [["Ca", "2a", 0, 0, 0], ["Eu", "4e", 0.2712, 0.0644, 0.7513], ["Ir", "2d", 0.5, 0, 0.5], ["O", "4e", 0.1529, 0.0461, 0.2687], ["O", "4e", 0.2687, 0.681, 0.0556], ["O", "4e", 0.3929, 0.2164, 0.0654]], "relaxed_in": "r²SCAN", "starting_structure": "a guess, made by putting other elements into another crystal's structure, and relaxing or resizing it with learned potentials"}, "values": {"filled_shells": {"Eu 5d": {"electrons_per_atom": 1.0, "centre_eV": -4.09, "lower_mark_eV": -6.3, "upper_mark_eV": -1.8}, "Eu 4f": {"electrons_per_atom": 6.5, "centre_eV": -0.73, "lower_mark_eV": -1.3, "upper_mark_eV": -0.3}, "Ir 5d": {"electrons_per_atom": 6.4, "centre_eV": -4.36, "lower_mark_eV": -6.5, "upper_mark_eV": -0.5}, "O 2p": {"electrons_per_atom": 4.9, "centre_eV": -3.73, "lower_mark_eV": -6.2, "upper_mark_eV": -1.9}}, "states_at_the_fermi_level_per_eV_per_atom": 0.7, "mean_states_per_eV_per_atom_in_ranges_from_the_fermi_level": {"−1.5 to 0 eV": 1.14, "−0.3 to 0 eV": 0.63, "0 to 0.3 eV": 0.62, "0 to 1.5 eV": 0.2}, "shares_at_the_fermi_level_percent": {"Eu 4f": 61, "Ir 5d": 20, "O 2p": 15, "Eu 5d": 2, "Ca 3d": 1, "the rest": 1}, "states_at_the_fermi_level_per_eV_per_atom_of_its_element": {"Ca 3d": 0.059, "Eu 5d": 0.067, "Eu 4f": 2.13, "Ir 5d": 1.36, "O 2p": 0.17}}, "ground_state": {"method": "r²SCAN", "program": "our DFT code", "energy_above_hull_meV_per_atom": 14, "magnetic_order": "ferrimagnetic"}, "notes_on_the_results": {"notes": ["Within 1.5 eV of the Fermi level the density of states, per eV and atom and averaged over about 0.1 eV, is highest (2.53) at −0.55 eV. It stays above half of that from −1.13 to −0.43 eV. Within 1.5 eV of the Fermi level it is lowest (0.000) at the upper end of that range.", "The remaining notes are on the crystal's structure and ground state.", "Its Eu has a moment of about 6 μB, which marks it as trivalent, or nearly so. The real trivalent ion has no moment in its ground state, since its orbital moment, which is left out here, cancels its spin. r²SCAN also puts its one empty majority-spin 4f level at or just above the Fermi level, which closes any real gap or makes it far too narrow.", "r²SCAN puts europium's filled 4f states too high, which often closes a gap, and then makes its magnetic order unreliable. In that functional the crystal's electrons nearly fill whole bands, so the real one may well be a semiconductor."]}, "run_times": {"this_property": ["Our DFT code, r²SCAN single point with density of states, 2 runs (20 atoms, 210 k-points, 1,056-point k-mesh for the density of states, spin-polarised): 6.8 to 9.2 min each on 16 vCPUs (Intel Xeon).", "Of these, the runs added for the analysis of the shells (methods run: r²SCAN) used 2.4 vCPU-hours.", "Of these, the runs added for the analysis of the Fermi level (methods run: r²SCAN) used 1.8 vCPU-hours.", "A calculation may also rest on runs that weren't added for it."]}}